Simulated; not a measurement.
{"formula": "Gd3Co11B4", "space_group": "P6/mmm", "property": "Mössbauer parameters", "of": {"nucleus": "155Gd"}, "method": {"name": "r²SCAN", "program": "dft", "known_error": "In our tests its isomer shifts missed 17 measured ones by 0.02 mm/s on average, of a range of 0.7."}, "notes": ["The parameters are for atoms at rest. Velocities are for the γ ray of 86.5 keV. The coupling is eQVzz, for the ground level's tabulated quadrupole moment Q of +1270 mb (Stone, IAEA, INDC(NDS)-0833, 2021). A site's number counts its element's sites in the structure's order.", "The isomer shift is against a source in SmPd₃, from the density at the nucleus by a straight line that is fitted to the measured shifts of 17 sites. Thirteen of those sites are in closely related silicides, and none is in an oxide. In our tests on three metals, Vzz was 0.4 to 1.6 times the measured one.", "Spin–orbit coupling is left out, which can move the gradients at and beside Gd. In our tests it moved some heavy elements' by next to nothing, and Bi's in Bi₂Se₃ by over half.", "The gradients are those of the magnetic state, whose order, uneven filling of the orbitals or slight distortion can give a site a gradient or an asymmetry that the structure's symmetry forbids.", "The remaining notes are on the crystal's structure and ground state.", "r²SCAN puts the magnetic metals Cr, Fe and Co too low in energy beside many of their compounds, so one that has been made can seem unstable, most of all where that element is among its competing phases.", "r²SCAN can give a metal moments that are too large, or that the real one lacks, and can choose the wrong order."], "caution": "The crystal's structure or ground state is in some doubt; see the notes after the results.", "values": {"sites": {"Gd1": {"isomer_shift_mm_per_s": 0.21, "quadrupole_coupling_mm_per_s": 4.98, "Vzz_1e21_V_per_m2": 11.3, "asymmetry": 0, "Vzz_axis": "along c"}, "Gd2": {"isomer_shift_mm_per_s": 0.21, "quadrupole_coupling_mm_per_s": 11.08, "Vzz_1e21_V_per_m2": 25.2, "asymmetry": 0, "Vzz_axis": "along c (towards a neighbouring Gd)"}}, "mean_isomer_shift_mm_per_s": 0.21}, "structure": {"cell": {"a": 5.059, "c": 9.677}, "sites": [["Gd", "1a", 0, 0, 0], ["Gd", "2e", 0, 0, 0.3442], ["Co", "2c", "1/3", "2/3", 0], ["Co", "3g", 0.5, 0, 0.5], ["Co", "6i", 0.5, 0, 0.2], ["B", "4h", "1/3", "2/3", 0.3524]], "relaxed_in": "r²SCAN", "starting_structure": "a calculated one from the Materials Project"}, "ground_state": {"method": "r²SCAN", "program": "dft", "energy_above_hull_meV_per_atom": 35, "magnetic_order": "ferrimagnetic", "kind_of_order_is_decided_in_this_method": false}, "notes_on_the_results": {"notes": ["No hyperfine field is given, since in our tests at Eu and Gd its contact part was 3 to 8 times the whole measured field.", "The remaining notes are on the crystal's structure and ground state.", "The magnetic order is undecided, since the lowest states are too close to rank with confidence."]}, "run_times": {"this_property": ["r²SCAN single point with electric field gradients, 2 runs (18 atoms, spin-polarised): 43 s (500 k-points) and 66 s (1,183 k-points) on 16 vCPUs (AMD EPYC)."]}}